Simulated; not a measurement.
{"formula": "Ag2ZnGa5", "space_group": "C2/m", "property": "relaxed structure and formation energy", "method": {"name": "r²SCAN", "program": "dft", "known_error": "On alloys and other crystals with few anions or none in our tests, it missed measured formation enthalpies by 0.05 eV per atom and volumes by 1.5% on average. Its competing phases and elements may have used any of our builds. Put on one zero, their energies agreed within 0.13 meV per atom in nine of ten, but about one magnetic run in fifty ended in another state."}, "notes": ["A learned potential took the relaxation's first steps, and DFT finished it. No distortion of lower symmetry was looked for, except any that an order of spins or orbitals brings, so the crystal may be unstable against one.", "The hull is built from a list of measured and predicted phases of these elements, in the same method. Most of those were relaxed by a learned potential and then loosely by DFT, which in a few left the potential's cell as it was.", "In our tests the cohesive energies of 22 transition metals missed by 0.4 eV per atom on average, and a compound carries its elements' errors in proportion.", "The states at the Fermi level are averaged over about 0.1 eV.", "A label such as Ag1 counts that element's sites, in the structure's order.", "The formation energy is relative to fcc Ag, hcp Zn and α-Ga.", "Our list of phases has no other structure of this formula, so none was compared."], "structure": {"cell": {"a": 9.065, "b": 6.029, "c": 5.578, "beta": 115.72}, "sites": [["Ag", "2a", 0, 0, 0], ["Ag", "2b", 0, 0.5, 0], ["Zn", "2c", 0, 0, 0.5], ["Ga", "2d", 0, 0.5, 0.5], ["Ga", "4e", 0.25, 0.25, 0], ["Ga", "4f", 0.25, 0.25, 0.5]], "relaxed_in": "r²SCAN", "before_relaxation": {"source": "a calculated one from the Alexandria database", "space_group": "P-1", "cell": {"a": 5.391, "b": 5.78, "c": 5.893, "alpha": 68.96, "beta": 63.68, "gamma": 62.97}, "sites": [["Ag", "1a", 0, 0, 0], ["Ag", "1c", 0, 0.5, 0], ["Zn", "1f", 0.5, 0, 0.5], ["Ga", "1b", 0, 0, 0.5], ["Ga", "1d", 0.5, 0, 0], ["Ga", "1e", 0.5, 0.5, 0], ["Ga", "1g", 0, 0.5, 0.5], ["Ga", "1h", 0.5, 0.5, 0.5]]}}, "values": {"formation_energy_eV_per_atom": 0.091, "energy_above_hull_meV_per_atom": 108, "cohesive_energy_eV_per_atom": 2.58, "band_gap_eV": 0.0, "states_at_fermi_level_per_eV_per_atom": 0.29, "unenhanced_sommerfeld_coefficient_mJ_per_K2_per_mol_of_atoms": 0.69, "density_g_per_cm3": 7.61, "volume_Å3_per_atom": 17.17, "magnetic_order": "none", "dimensions_of_bonding": 3, "is_polar": false, "nearest_neighbours_Å": {"Ag–Ga": 2.72, "Ga–Ga": 2.72, "Zn–Ga": 2.72}, "neighbours": {"Ag1": "8 Ga (4 at 2.72 and 4 at 3.11 Å), 2 Zn at 2.79 Å and 2 Ag at 3.01 Å [cuboctahedron]", "Ag2": "10 Ga (4 at 2.72, 2 at 2.79 and 4 at 3.11 Å) and 2 Ag at 3.01 Å [cuboctahedron]", "Zn": "10 Ga (4 at 2.72, 2 at 3.01 and 4 at 3.11 Å) and 2 Ag at 2.79 Å [cuboctahedron]", "Ga1": "8 Ga (4 at 2.72 and 4 at 3.11 Å), 2 Ag at 2.79 Å and 2 Zn at 3.01 Å [cuboctahedron]", "Ga2": "4 Ag at 2.72 Å, 6 Ga (2 at 2.79, 2 at 3.01 and 2 at 3.11 Å) and 2 Zn at 3.11 Å [cuboctahedron]", "Ga3": "2 Zn at 2.72 Å, 6 Ga (2 at 2.72, 2 at 2.79 and 2 at 3.01 Å) and 4 Ag at 3.11 Å [cuboctahedron]"}, "lowest_mixture_of_other_formulas": [{"formula": "Ga", "share_of_atoms": 0.58}, {"formula": "Ag4ZnGa", "space_group": "Pnma", "share_of_atoms": 0.273, "formation_energy_eV_per_atom": -0.036, "structure_is_from": "Alexandria"}, {"formula": "Ag6Zn7", "space_group": "R-3m", "share_of_atoms": 0.148, "formation_energy_eV_per_atom": -0.052, "structure_is_from": "Alexandria"}], "energy_above_that_mixture_meV_per_atom": 108}, "notes_on_the_results": {"notes": ["The crystal's relaxation began in space group P-1 with 8 atoms in the primitive cell, and ended within 0.03 Å of the higher symmetry of space group C2/m.", "No lower state came from starting with parallel spins."]}, "run_times": {"relaxation_and_ground_state": ["The learned potential PET-MAD, first guess at the structure, which DFT may not use (8 atoms): 11 s on 4 vCPUs (Intel Xeon).", "r²SCAN single point, 2 runs (8 atoms): 16 s (252 k-points, light settings) and 18 s (80 k-points, spin-polarised) on 4 vCPUs (AMD EPYC).", "r²SCAN single point, 2 runs (8 atoms, 252 k-points, spin-polarised, light settings): 11 to 12 s each on 16 vCPUs (AMD EPYC).", "r²SCAN relaxation, 7 runs (8 atoms): from 14 s (640 k-points, 2 steps) to 39 s (640 k-points, 8 steps) on 16 vCPUs (AMD EPYC), summing to 2.9 min.", "r²SCAN single point with band energies (8 atoms, 7×7×7 k-mesh, bands at 843 k-points): 21 s on 16 vCPUs (AMD EPYC).", "Together these used 61 vCPU-minutes."]}}